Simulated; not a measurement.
{"formula": "Ba(SCN)Cl", "space_group": "P2_1/m", "property": "relaxed structure and formation energy", "method": {"name": "r²SCAN", "program": "dft", "known_error": "On compounds other than oxides and halides in our tests, it missed measured formation enthalpies by 0.06 eV per atom and volumes by 1.6% on average. Its competing phases and elements may have used any of our builds. Put on one zero, their energies agreed within 0.13 meV per atom in nine of ten, but about one magnetic run in fifty ended in another state."}, "notes": ["A learned potential took the relaxation's first steps, and DFT finished it. No distortion of lower symmetry was looked for, except any that an order of spins or orbitals brings, so the crystal may be unstable against one.", "The hull is built from a list of measured and predicted phases of these elements, in the same method. Most of those were relaxed by a learned potential and then loosely by DFT, which in a few left the potential's cell as it was.", "Our list of phases has no other structure of this formula, so none was compared.", "The gap in r²SCAN is typically 20 to 30% too narrow, by our tests."], "values": {"formation_energy_eV_per_atom": -1.31, "energy_above_hull_meV_per_atom": 80, "cohesive_energy_eV_per_atom": 5.05, "band_gap_eV": 4.5, "gap_is_direct": false, "least_direct_gap_eV": 4.64, "density_g_per_cm3": 3.26, "volume_Å3_per_atom": 23.55, "magnetic_order": "none", "dimensions_of_bonding": 3, "is_polar": false, "nearest_neighbours_Å": {"C–N": 1.18, "C–S": 1.63, "Ba–N": 2.87, "Ba–Cl": 3.17}, "neighbours": {"Ba": "2 N at 2.87 Å (108° apart), 4 Cl (2 at 3.17, 1 at 3.20 and 1 at 3.22 Å) and 3 S (2 at 3.39 and 1 at 3.49 Å)", "C": "1 N at 1.18 Å and 1 S at 1.63 Å (N–C–S 180°)", "N": "1 C at 1.18 Å and 2 Ba at 2.87 Å", "S": "1 C at 1.63 Å and 3 Ba (2 at 3.39 and 1 at 3.49 Å)", "Cl": "4 Ba (2 at 3.17, 1 at 3.20 and 1 at 3.22 Å)"}, "shortest_distances_of_other_pairs_Å": {"Ba–C": 3.65}, "lowest_mixture_of_other_formulas": [{"formula": "BaCl2", "space_group": "Fm-3m", "share_of_atoms": 0.3, "formation_energy_eV_per_atom": -2.951, "structure_is_from": "the Materials Project"}, {"formula": "BaS2", "space_group": "C2/c", "share_of_atoms": 0.3, "formation_energy_eV_per_atom": -1.672, "structure_is_from": "the Materials Project"}, {"formula": "N2", "space_group": "Pa-3", "share_of_atoms": 0.2, "formation_energy_eV_per_atom": -0.016, "structure_is_from": "the Materials Project"}, {"formula": "C", "share_of_atoms": 0.2}], "energy_above_that_mixture_meV_per_atom": 80}, "measured": ["Measured at an unlisted temperature: a = 5.886 Å, b = 4.658 Å, c = 8.644 Å and β = 100.20° (Wickleder and Larsen, Zeitschrift für anorganische und allgemeine Chemie 627, 1279, 2001; COD 1526940). The relaxed volume is 0.9% larger. In the measured cell, the relaxed fractional coordinates put every atom within 0.03 Å of its measured place.", "Measured: volume 23.32 Å³/atom (diffraction)."], "structure": {"cell": {"a": 5.885, "b": 4.647, "c": 8.723, "beta": 99.24}, "sites": [["Ba", "2e", 0.2101, 0.25, 0.3007], ["C", "2e", 0.3965, 0.25, 0.8461], ["N", "2e", 0.5806, 0.25, 0.8102], ["S", "2e", 0.1413, 0.25, 0.8959], ["Cl", "2e", 0.7472, 0.25, 0.4494]], "relaxed_in": "r²SCAN", "before_relaxation": {"source": "a measured one from the Crystallography Open Database", "space_group": "P2_1/m", "cell": {"a": 5.886, "b": 4.658, "c": 8.644, "beta": 100.2}, "sites": [["Ba", "2e", 0.2049, 0.25, 0.2998], ["C", "2e", 0.3962, 0.25, 0.8462], ["N", "2e", 0.5789, 0.25, 0.8103], ["S", "2e", 0.1393, 0.25, 0.8965], ["Cl", "2e", 0.7461, 0.25, 0.4494]]}}, "notes_on_the_results": {"notes": ["Through its 2 N, 3 S and 4 Cl, Ba shares faces with 2 Ba, edges with 6 Ba, and corners with 2 Ba. That count leaves out C.", "The formation energy is relative to bcc Ba, graphite, N₂ molecules, orthorhombic S₈ and Cl₂ molecules.", "The BaCl₂ in the mixture lies 4 meV per atom below its usual form, which is in space group Pnma (COD 1528836).", "The relaxed crystal is itself among the listed phases, one from the Materials Project, and the Materials Project or the COD lists a sample in its space group.", "No moments survive from a start with parallel spins.", "The band gap is indirect, from the zone-boundary point k = (0.5, 0, 0) to a point near k = (0, 0.23, 0). The least direct gap lies at the zone-boundary point k = (0.5, 0, 0). Here k is in the reciprocal axes of the conventional cell."]}, "run_times": {"relaxation_and_ground_state": ["r²SCAN single point, 2 runs (10 atoms): 12 s (36 k-points, spin-polarised) and 19 s (160 k-points) on 4 vCPUs (AMD EPYC).", "r²SCAN relaxation (10 atoms, 36 k-points, 5 steps): 15 s on 4 vCPUs (AMD EPYC).", "r²SCAN single point with band energies (10 atoms, 36 k-points, bands at 98 k-points): 8 s on 16 vCPUs (AMD EPYC).", "r²SCAN single point with band energies, 3 runs (10 atoms, 36 k-points): from 10 s (bands at 15 k-points) to 12 s (bands at 24 k-points) on 4 vCPUs (AMD EPYC), summing to 34 s.", "Together these used 7.5 vCPU-minutes."]}}